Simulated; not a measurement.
{"formula": "PaIBr3", "space_group": "C2/m", "property": "orbital make-up of the electronic states", "method": {"name": "r²SCAN+rVV10, with Löwdin's projections of the states", "program": "our DFT code", "known_error": "In our tests on 61 crystals, our DFT code and VASP agreed within 0.05 eV on a centre and 1 point on a share nine times in ten, but another choice of orbitals often changes a share by 10 to 60% of itself, and typically moves a centre by 0.1 eV, or by 0.3 for an early metal's d and 0.7 for a metal's p."}, "notes": ["Our DFT code projects the states on free atoms' orbitals, made orthogonal by Löwdin's method, and our own script averages over energy, so counts and shares are approximate.", "A shell's centre is the mean energy of the middle 80% of its filled states, over all its element's atoms, and its marks are the means around their 10% and 90% points. Its count includes its share of the bonds, so a formally empty shell has one too.", "Energies are from the valence-band top, and states are counted down to −12 eV, or −17 for Pa 6d, I 5p and Br 4p. A shell may have gaps between its marks, so its centre is a mean and needn't be a level. Weight in a distant band can pull a mark far out, and the centre too.", "In reality the 5f states of Pa are much changed by spin–orbit coupling and by correlation, which are left out, so their figures are only a rough guide.", "The shares of the highest filled and the lowest empty state are means over any states that are degenerate with them. Those within 0.3 eV can differ, since a flatter band nearby can outweigh that state.", "The rest of the states lies in shells that aren't named, such as most elements' outer s, or in no orbital, as between the atoms. Most metals' empty p shells aren't projected on, so their neighbours' counts and shares take in part of that weight.", "The d shell of Pa is wide enough to take in part of the neighbours' states, so its weight in the filled states can be too high.", "These states are calculated without spin–orbit coupling, which would split Br 4p and I 5p.", "The remaining notes are on the crystal's structure and ground state.", "Few compounds of Pa have been made, so a missing competing phase is likelier than usual.", "A partly filled 5f shell has several states in r²SCAN, and a calculation can end in one that is up to 0.1 eV per atom above the lowest, with another gap and another ranking of the magnetic orders. An order of the 5f electrons can distort a crystal far more here than it really does: in our tests it strained a cubic one by 3.5%.", "r²SCAN puts the filled 5f levels of protactinium too high and the empty ones too low, so the real gap may be much wider than r²SCAN's, as it was by 1.5 to 2 eV in our tests of three dioxides.", "With spin–orbit coupling a gap in r²SCAN+rVV10 is usually too narrow, so it needn't be nearer the real one than the gap without.", "r²SCAN+rVV10 can choose the wrong magnetic order, or give one to a crystal that really has none."], "caution": "The crystal's structure or ground state is in some doubt; see the notes after the results.", "values": {"filled_shells": {"Pa 6d": {"electrons_per_atom": 2.3, "centre_eV": null, "lower_mark_eV": null, "upper_mark_eV": -2.7}, "Pa 5f": {"electrons_per_atom": 1.8, "centre_eV": -1.1, "lower_mark_eV": -3.2, "upper_mark_eV": 0.0}, "I 5p": {"electrons_per_atom": 5.0, "centre_eV": -3.01, "lower_mark_eV": -4.1, "upper_mark_eV": -1.9}, "Br 4p": {"electrons_per_atom": 5.2, "centre_eV": -3.17, "lower_mark_eV": -4.5, "upper_mark_eV": -2.2}}, "shares_within_0.3_eV_of_the_valence_band_top_percent": {"Pa 5f": 99}, "shares_within_0.3_eV_of_the_conduction_band_bottom_percent": {"Pa 5f": 90, "Pa 6d": 4, "Br 4p": 3, "I 5p": 2, "the rest": 2}, "shares_of_the_highest_filled_state_percent": {"Pa 5f": 99}, "shares_of_the_lowest_empty_state_percent": {"Pa 5f": 82, "Pa 6d": 12, "Br 4p": 2, "I 5p": 1, "the rest": 2}}, "structure": {"cell": {"a": 13.068, "b": 8.843, "c": 9.264, "beta": 134.27}, "sites": [["Pa", "4e", 0.25, 0.25, 0], ["I", "4i", 0.0186, 0, 0.7809], ["Br", "4i", 0.4493, 0, 0.1761], ["Br", "8j", 0.2322, 0.2579, 0.692]], "relaxed_in": "r²SCAN+rVV10", "starting_structure": "a calculated one from the Alexandria database"}, "ground_state": {"method": "r²SCAN+rVV10", "program": "our DFT code", "energy_above_hull_meV_per_atom": 62, "magnetic_order": "antiferromagnetic", "kind_of_order_is_decided_in_this_method": false}, "notes_on_the_results": {"notes": ["Part of Pa 6d lies far down, among the s bands, which pull its lower mark down to −14.8 eV, and can pull its centre too, which comes out at −5.09 eV, so neither is given as a value.", "The remaining notes are on the crystal's structure and ground state.", "The crystal's relaxation began in space group Imma with 10 atoms in the primitive cell, and didn't keep that symmetry.", "The ground state's moments on protactinium are the spins alone, without the orbital moments that spin–orbit coupling brings. The real moments on protactinium, and their order, may be quite different, or they may vanish.", "The magnetic order is undecided, since the lowest states are too close to rank with confidence.", "The gap depends on the order: in r²SCAN+rVV10 and on the same k-points, another state, with a net moment of 1.0 μB per formula unit, has a gap that is 0.17 eV narrower."]}, "run_times": {"this_property": ["Our DFT code, r²SCAN+rVV10 single point with density of states (20 atoms, 48 k-points, 320-point k-mesh for the density of states, spin-polarised): 18 min on 16 vCPUs (Intel Xeon)."]}}